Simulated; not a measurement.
{"formula": "TlCu3Te3", "space_group": "R-3", "property": "plasma frequency and Fermi velocity", "method": {"name": "r²SCAN+rVV10", "program": "The DFT code and BoltzTraP2 26.3.1", "known_error": "In our tests on 28 metals, its plasma frequencies missed the measured ones by 13% in the median and were mostly too high, most of all in the magnets Fe and FeSn, at 1.7 and 2.6 times the measured."}, "notes": ["BoltzTraP2 interpolated the bands from 870 irreducible k-points. The sums over the Fermi surface are at 300 K, without spin–orbit coupling. The plasma frequency is Drude's, unscreened. All electrons are taken to have one mean free path λ, which isn't calculated. Correlations that make electrons heavier are left out."], "structure": {"cell": {"a": 7.067, "c": 24.858}, "sites": [["Tl", "6c", 0, 0, 0.164], ["Cu", "18f", 0.0067, 0.3256, 0.9701], ["Te", "18f", 0.0069, 0.3456, 0.0735]], "relaxed_in": "r²SCAN+rVV10", "starting_structure": "a calculated one from the Alexandria database"}, "values": {"plasma_frequency_eV": 2.76, "rms_fermi_velocity_1e5_m_per_s": 3.45, "resistivity_times_mean_free_path_1e-16_ohm_m2": 24.6, "lowest_plasma_frequency_eV": 1.79, "highest_plasma_frequency_eV": 3.13, "resistivity_times_mean_free_path_along_best_axis_1e-16_ohm_m2": 20.0, "resistivity_times_mean_free_path_along_worst_axis_1e-16_ohm_m2": 44.8}, "ground_state": {"method": "r²SCAN+rVV10", "program": "dft", "energy_above_hull_meV_per_atom": 41, "magnetic_order": "none"}, "notes_on_the_results": {"notes": ["The plasma frequency is 3.13 eV in the ab plane and 1.79 along c, with a root mean square of 2.76. On their own k-mesh, these sums have 0.63 states per eV and atom at the Fermi level.", "The resistivity times λ is 20.0 × 10⁻¹⁶ Ω m² in the ab plane and 44.8 along c, with a harmonic mean of 24.6."]}, "run_times": {"this_property": ["r²SCAN+rVV10 single point with band energies, 7 runs (14 atoms, 196 k-points): from 22 s (bands at 43 k-points) to 2.0 min (bands at 870 k-points) on 16 vCPUs (Intel Xeon), summing to 7.6 min.", "BoltzTraP2, band interpolation and Boltzmann transport, 4 runs (14 atoms, 6 bands): from 3 s (43 irreducible k-points) to 4 s (870 irreducible k-points) on 4 vCPUs (AMD EPYC), summing to 13 s.", "Together these used 2.0 vCPU-hours."]}}